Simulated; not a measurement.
{"film": "amorphous In–Ga oxide (In:Ga = 1:1)", "defect": "an oxygen vacancy", "method": "Plane-wave PAW DFT in VASP 6.6.1, with the potentials In_d, Ga_d_GW, Zn, O and H, at 450 eV, in a periodic amorphous cell of about 72 metal atoms, made self-consistent at the one k-point (¼, ¼, ¼). Each run begins with a rough one in PBEsol, which in a charged cell gives a BRMIX warning, as it starts from neutral atoms. Every run is a single point at a structure that r²SCAN relaxed in our DFT code, in a cell that a learned potential had quenched. A defect's structure is a minimum from a search about one site. It needn't be the lowest there, nor its charge the stable one. The cell has one defect for about 100 O, and a uniform background cancels any charge. Its O are matched to the perfect film's by the least movement, which also names any vacant site, and a distance from the defect is from the nearest of that site and its H. The O K edge is the absorption of X-rays by one O's 1s electron, in the dipole approximation, as the mean of three polarisations. The cell is made self-consistent, without spin, with a whole 1s electron or half of one taken from that O and from the cell, in the meta-GGA r²SCAN or LAK. With that density held, the empty levels are found at four special k-points. A line's energy is its level, plus the cost in total energy of the whole hole in the same functional, plus one constant for each method, which puts crystalline ZnO's highest peak at 537.6 eV, the median of seven published spectra, which span 1.1 eV. Lines are Gaussians, 1 eV wide at half height, and there are no vibrations or excitations of a second electron. Everything is for 528 to 548 eV. The edge is where the cross-section first reaches 0.25 Mb, the mean energy is weighted by it, and a peak is a maximum that stands out by 3% of the highest. An initial-state shift is the depth of r²SCAN's 1s level with no hole, less the mean in the perfect cell. For that, the levels of the half of the atoms that lie furthest from the defect are aligned with the perfect cell's. The O is the hydroxyl's, or at a vacancy the one within 4 Å whose level the vacancy changes most, up or down. It's compared with the O at the same site of the perfect film. A film's spectrum would be the mean over all its O. The initial-state shifts aren't corrected for the charged defect's periodic images or background. In, Ga and Zn count as bonded to O within 2.65, 2.35 and 2.5 Å, and to H within 2.45, 2.2 and 2.25, and H to O within 1.3.", "film's_making": "The film is modelled by 8 cubic, periodic and stoichiometric cells of 180 atoms, with no surface and no hydrogen of their own. A learned potential cooled each from a melt, at 10 K/ps from 1,900 to 700 K, at no pressure. r²SCAN relaxed the cells to zero pressure, though a cube keeps a shear stress of about 1 GPa, and aged them: it put a vacancy (neutral, and +2) or a proton at each O, or a hydride beside each metal atom, relaxed, undid that and relaxed again, and kept any form that was over 0.04 eV lower with no O–O or metal–metal bond. A wider search can still find lower ones. A sputtered or ALD film isn't made so, and its structure may differ.", "known_errors": "At three sites in r²SCAN with a whole hole, a 3×3×3 mesh in place of the four k-points changed the cross-section by 1% on average, and moved the edge and peaks by at most 0.1 eV, though a faint peak can come or go. No larger cell was tried, and no second code has repeated a spectrum.", "lab_check": "Six measured peaks of crystalline β-Ga₂O₃, In₂O₃ and Mg(OH)₂ were compared with our nearest ones. On the scale that we had fixed beforehand, from the highest peaks of ZnO and MgO, r²SCAN's with a whole hole were 1.0 eV off on average, or 30% of the peaks' spacing, which misses our bar of 15%. That matched different peaks of MgO, so after seeing the spectra we set the scale here on ZnO alone. On it the miss is 0.5 eV (15%) with a whole hole in either functional, which is no fresh test. Half a hole does as well on the oxides, but gives no separate first peak in the hydroxide. The heights weren't checked, and we found no measured spectrum of a film like these or of a defect.", "series": "O K edges: oxygen vacancies in amorphous In–Ga oxide (In:Ga = 1:1)", "cell": {"name": "cell 8, site 169", "atoms_with_no_defect": "In36 Ga36 O108", "side_Å": 13.16, "film's_density_g/cm³": 6.02}, "charge": "+2", "metals_about_the_vacant_site_in_the_perfect_film": "In2Ga", "atoms_within_4_Å_of_the_defect_or_described_below,_by_their_numbers_in_this_cell,_xyz_in_Å": "the vacant site: 0.00 0.00 0.00; O 155: 1.52 -0.56 0.47; In 33: -0.93 0.08 1.68; O 164: -0.10 0.37 -2.08; In 3: -0.64 -1.63 -1.45; O 175: -1.27 -1.95 0.66; Ga 39: 0.85 2.10 -1.35; O 117: -2.73 0.34 0.69; O 87: 1.31 2.67 0.45; O 125: 2.43 1.13 -1.40; Ga 54: 1.73 -1.64 1.93; O 149: 0.62 -0.57 2.95; In 17: 2.67 -1.08 -1.30; O 107: -1.18 2.38 1.79; In 6: 2.96 1.25 0.80; O 138: -0.83 2.91 -1.35; O 174: 1.14 -2.40 -2.21; Ga 55: -3.30 -1.30 -0.04; O 79: -2.68 -1.51 -1.82; Ga 60: 0.04 0.50 -3.94", "about_this_form": ["A wider search in r²SCAN has since found a lower form at this site and charge."], "O": "atom 175", "is": "the most changed O within 4 Å", "neighbours_(and_how_many_O_each_metal_has)": "In at 2.22 Å (5 O), In at 2.24 Å (5 O), Ga at 2.24 Å (5 O), In at 2.30 Å (5 O)", "from_the_defect_Å": 2.42, "in_the_perfect_film": "Ga at 2.09 Å (5 O), In at 2.13 Å (5 O), In at 2.25 Å (5 O), In at 2.51 Å (6 O)", "moved_from_there_Å": 0.39, "initial-state_shift_in_r²SCAN_eV": 0.51, "of_which_the_change_from_the_perfect_film_eV": 0.47, "absorption_in_the_perfect_film": {"cross-section_in_Mb_at_every_0.5_eV_from_528_eV": {"r²SCAN, whole hole": "0.00 0.00 0.00 0.00 0.01 0.06 0.16 0.34 0.56 0.74 0.85 0.97 1.00 0.93 0.82 0.82 0.82 0.67 0.61 0.64 0.60 0.53 0.51 0.49 0.46 0.42 0.39 0.38 0.37 0.37 0.35 0.36 0.36 0.36 0.36 0.37 0.35 0.33 0.35 0.35 0.34", "r²SCAN, half a hole": "0.00 0.00 0.00 0.00 0.02 0.08 0.19 0.38 0.60 0.77 0.84 0.91 0.98 1.01 1.03 1.13 1.00 0.81 0.80 0.80 0.75 0.70 0.69 0.64 0.58 0.56 0.54 0.50 0.47 0.43 0.41 0.41 0.42 0.43 0.44 0.42 0.38 0.38 0.38 0.37 0.38", "LAK, whole hole": "0.00 0.00 0.00 0.00 0.02 0.08 0.18 0.36 0.57 0.75 0.85 0.95 0.99 0.94 0.82 0.79 0.76 0.63 0.58 0.61 0.57 0.51 0.48 0.46 0.43 0.39 0.38 0.38 0.39 0.38 0.36 0.36 0.36 0.36 0.36 0.36 0.35 0.33 0.34 0.34 0.34"}, "peaks_in_eV_(and_Mb)": {"r²SCAN, whole hole": "533.9 (1.00), 535.7 (0.84), 537.5 (0.64)", "r²SCAN, half a hole": "535.5 (1.13)", "LAK, whole hole": "534.0 (0.99), 537.5 (0.61)"}, "edge_eV": {"r²SCAN, whole hole": 531.28, "r²SCAN, half a hole": 531.17, "LAK, whole hole": 531.22}, "mean_energy_eV": {"r²SCAN, whole hole": 538.08, "r²SCAN, half a hole": 538.2, "LAK, whole hole": 538.05}}, "absorption_with_the_defect": {"cross-section_in_Mb_at_every_0.5_eV_from_528_eV": {"r²SCAN, whole hole": "0.00 0.00 0.00 0.00 0.00 0.03 0.13 0.52 1.10 1.26 0.91 0.61 0.61 0.72 0.80 0.89 0.85 0.65 0.53 0.53 0.53 0.53 0.51 0.45 0.43 0.43 0.39 0.31 0.28 0.30 0.31 0.31 0.32 0.33 0.33 0.33 0.34 0.35 0.39 0.45 0.47", "r²SCAN, half a hole": "0.00 0.00 0.00 0.00 0.02 0.07 0.23 0.55 1.04 1.36 1.07 0.73 0.69 0.84 0.99 1.10 1.03 0.82 0.74 0.68 0.67 0.70 0.64 0.59 0.57 0.54 0.46 0.38 0.36 0.36 0.35 0.34 0.37 0.37 0.37 0.37 0.37 0.40 0.45 0.48 0.49", "LAK, whole hole": "0.00 0.00 0.00 0.00 0.01 0.04 0.17 0.63 1.17 1.20 0.82 0.56 0.61 0.75 0.84 0.88 0.78 0.58 0.49 0.51 0.50 0.51 0.48 0.41 0.39 0.41 0.38 0.32 0.29 0.30 0.31 0.31 0.31 0.33 0.33 0.33 0.34 0.35 0.40 0.46 0.47"}, "peaks_in_eV_(and_Mb)": {"r²SCAN, whole hole": "532.4 (1.27), 535.6 (0.90)", "r²SCAN, half a hole": "532.5 (1.36), 535.6 (1.11)", "LAK, whole hole": "532.3 (1.26), 535.4 (0.88)"}, "edge_eV": {"r²SCAN, whole hole": 531.21, "r²SCAN, half a hole": 531.04, "LAK, whole hole": 531.12}, "mean_energy_eV": {"r²SCAN, whole hole": 537.88, "r²SCAN, half a hole": 537.87, "LAK, whole hole": 537.85}}, "change_from_the_perfect_film_eV": {"edge": {"r²SCAN, whole hole": -0.07, "r²SCAN, half a hole": -0.12, "LAK, whole hole": -0.1}, "mean energy": {"r²SCAN, whole hole": -0.2, "r²SCAN, half a hole": -0.33, "LAK, whole hole": -0.19}}, "run_times": ["r²SCAN ground state, with core levels and field gradients, in VASP, 2 runs (179 to 180 atoms): 702 to 893 s each on 16 vCPUs (AMD EPYC, Intel Xeon).", "r²SCAN single point with a core hole, and its absorption at that density, in VASP, 2 runs (179 to 180 atoms): 2,407 to 2,421 s each on 16 vCPUs (AMD EPYC, Intel Xeon).", "r²SCAN single point with half a core hole, and its absorption at that density, in VASP, 2 runs (179 to 180 atoms): 2,647 to 3,204 s each on 16 vCPUs (Intel Xeon).", "LAK single point with a core hole, and its absorption at that density, in VASP, 2 runs (179 to 180 atoms): 1,785 to 3,544 s each on 16 vCPUs (Intel Xeon).", "LAK ground state, with core levels and field gradients, in VASP, 2 runs (179 to 180 atoms): 695 to 800 s each on 16 vCPUs (Intel Xeon)."]}